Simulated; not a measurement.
{"formula": "Sc6Ni5Pt", "space_group": "Cmmm", "property": "optical response and colour of a metal", "method": {"name": "r²SCAN", "program": "dft", "known_error": "In our tests on 21 metals, its reflectance near 633 nm missed the measured one by 4 percentage points in the median, but by 19 to 28 in copper, TiN and AuAl₂, and in an earlier test by 38 in VN."}, "notes": ["The spectrum is that of independent particles, without local fields or spin–orbit coupling. The free electrons' damping isn't calculated, but taken as 0.1 eV. The transitions between bands are smeared by 0.1 eV, and their lifetimes, which would smooth peaks and dips, are left out.", "A reflectance is a flat surface's at normal incidence, and the colour is that of its mirror reflection in daylight. They and ε are means over polarisations. The film is free-standing and has that mean ε, and the sunlight is AM1.5G. The sphere is far smaller than the wavelength, and a value for a range is a mean over photon energy. The dip is the lowest clear local minimum from 390 to 750 nm, and its place is only rough.", "The lowest plasmon is taken as the first energy at which ε₁ rises through zero with an ε₂ under 2, or under 5 if that zero is sharp. The strongest peak of energy loss can lie far higher. Over 8 eV ε₁ often grazes zero, so the plasmon can be many eV wide, and another zero could have counted. Its energy hasn't been tested against measurement."], "structure": {"cell": {"a": 4.48, "b": 13.439, "c": 6.366}, "sites": [["Sc", "4k", 0, 0, 0.2442], ["Sc", "8n", 0, 0.3307, 0.2473], ["Ni", "2b", 0.5, 0, 0], ["Ni", "4i", 0, 0.1641, 0], ["Ni", "4j", 0, 0.1676, 0.5], ["Pt", "2c", 0.5, 0, 0.5]], "relaxed_in": "r²SCAN", "starting_structure": "a calculated one from the Alexandria database"}, "values": {"unscreened_plasma_energy_of_free_electrons_eV": 5.9, "least_unscreened_plasma_energy_over_polarisations_eV": 5.83, "polarisation_of_plasmon_and_onset": "none, as they are those of the mean ε", "lowest_plasmon_eV": 13.16, "interband_onset_eV": null, "reflectance_percent": {"450 nm": 35, "550 nm": 32, "633 nm": 41, "650 nm": 44}, "permittivity_at_633_nm": {"ε1": -1.4, "ε2": 6.7}, "dip_in_reflectance": {"wavelength_nm": 540, "reflectance_percent": 32}, "interband_ε2": {"0.5 eV": 16, "0.75 eV": 17, "1 eV": 14, "1.25 eV": 8.0, "1.5 eV": 7.3, "2 eV": 6.4, "3 eV": 10, "5 eV": 11}, "plasmonic_quality_−ε1/ε2_at_633_nm": 0.21, "colour_CIELAB": {"L*": 65, "a*": 7, "b*": -1, "C*": 7}, "sunlight_absorbed_by_an_opaque_piece_percent": 40, "daylight_through_a_10_nm_film_percent": 50, "width_of_hyperbolic_range_eV": 0.0, "absorption_of_a_small_sphere_in_water_um2_per_um3": {"400 to 700 nm": 22, "700 to 1350 nm": 8.7}, "mean_interband_ε2_from_800_to_2500_nm": 12}, "ground_state": {"method": "r²SCAN", "program": "dft", "energy_above_hull_meV_per_atom": 5, "magnetic_order": "none"}, "notes_on_the_results": {"notes": ["The free electrons' plasma energy is 5.90 eV (6.0 along a, 5.8 along b and 5.9 along c). The mean ε₁ first rises through zero at 2.08 eV, but with an ε₂ of 6.8 that is too damped to count as a plasmon. The lowest zero that is sharp, or has little loss, is the plasmon at 13.16 eV.", "Up to 8 eV, the mean ε₂ of the transitions between bands has local peaks of 14 at 3.6 eV and 5.7 at 6.8 eV. It is already over 1 at 0.3 eV, the lowest energy that is looked at, so no onset is given. A clear window, in which it stays under 1 just above the plasmon, is looked for only where the plasmon lies under 5 eV.", "At 633 nm, depending on the polarisation, it reflects 40% along a, 41% along b and 42% along c, a contrast of 2 points.", "Between 0.5 and 5 eV, a small sphere of it in water absorbs with its most prominent peak at 1.84 eV, where its cross-section for each volume is 30 μm² per μm³ and ε is −3.2 + 6.4i for the polarisation that absorbs most. By 5 eV that cross-section has risen further, to 49. The sphere's plasmon needs ε₁ near −3.5 and a small ε₂.", "From 4.38 eV to 4.62 eV, ε₁ is negative for one polarisation and positive for another, and that is the widest of several such stretches. But to count as hyperbolic it has to be larger in size than ε₂ in both, and no such range is 0.05 eV wide. Within that stretch it comes nearest at 4.57 eV, where ε is −0.47 + 12i along a, 0.53 + 12i along b and −0.34 + 11i along c."]}, "run_times": {"this_property": ["r²SCAN single point with independent-particle optics (12 atoms, 320 k-points, 80-point k-mesh for the optics, 209 bands, k·p interpolation between the k-points): 3.4 min on 4 vCPUs (AMD EPYC)."]}}